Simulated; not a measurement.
{"formula": "KPaTe2Cl", "space_group": "P2_1/m", "property": "refractive index and optical absorption", "method": {"name": "r²SCAN+rVV10 by independent particles, moved to HSE06's gap, without excitons, local fields, phonons or spin–orbit coupling", "program": "dft", "known_error": "We have no test on magnets, and in our tests on 54 other crystals with direct gaps over 1.2 eV, it missed the refractive index measured below the gap by 3% on average."}, "notes": ["Spin–orbit coupling, which is left out, splits a partly filled f shell, and may change the gap and this spectrum markedly.", "The onsets share the error of HSE06's gap. We have no test on such magnets, and in our tests on four magnetic dioxides of actinides HSE06 missed the measured gap by 0.3 eV on average.", "The remaining notes are on the crystal's structure and ground state.", "Few compounds of Pa have been made, so a missing competing phase is likelier than usual.", "A partly filled 5f shell has several states in r²SCAN, and a calculation can end in one that is up to 0.1 eV per atom above the lowest, with another gap and another ranking of the magnetic orders.", "r²SCAN puts the filled 5f levels of protactinium too high and the empty ones too low, so the real gap may be much wider than r²SCAN's.", "With spin–orbit coupling a gap in r²SCAN+rVV10 is usually too narrow, so it needn't be nearer the real one than the gap without.", "r²SCAN+rVV10 can choose the wrong magnetic order, or give one to a crystal that really has none."], "caution": "Some of these results are doubtful; see the notes after them.", "structure": {"cell": {"a": 8.971, "b": 4.464, "c": 9.598, "beta": 104.82}, "sites": [["K", "2e", 0.2234, 0.25, 0.3133], ["Pa", "2e", 0.3276, 0.25, 0.8182], ["Te", "2e", 0.6386, 0.25, 0.3857], ["Te", "2e", 0.6874, 0.25, 0.9559], ["Cl", "2e", 0.0249, 0.25, 0.7306]], "relaxed_in": "r²SCAN+rVV10", "starting_structure": "a calculated one from the Alexandria database"}, "values": {"refractive_index_at_long_wavelengths": 2.19, "electronic_permittivity": 4.8, "refractive_index_at_589_nm": 2.33, "refractive_index_at_589_nm_by_polarisation": {"along a": 2.13, "perpendicular to the ab plane": 2.31, "along b": 2.52}, "birefringence_at_long_wavelengths": 0.303, "birefringence_at_589_nm": 0.383, "abbe_number": null, "onset_of_direct_absorption_at_1_per_μm_eV": 2.36, "onset_above_band_gap_eV": 0.1, "onset_of_direct_absorption_at_10_per_μm_eV": 3.72, "direct_absorption_at_589_nm_per_μm": 0, "efficiency_of_an_ideal_solar_cell_0.5_μm_thick_by_direct_absorption_percent": 11.1}, "ground_state": {"method": "r²SCAN+rVV10", "program": "dft", "energy_above_hull_meV_per_atom": 38, "magnetic_order": "antiferromagnetic"}, "notes_on_the_results": {"notes": ["Every transition is moved up by 1.53 eV, which makes the least direct gap 2.30 eV, as in HSE06. The band gap in HSE06 is 2.25 eV, and without phonons nothing is absorbed between the two.", "The transition across r²SCAN+rVV10's least direct gap is forbidden or nearly so: its Kane energy 2|p|²/m is under 0.01 eV. The first transition at that point whose mean Kane energy is 1 eV or more lies 2.35 eV higher.", "Some polarisation reaches 1 per μm at 2.33 eV, and each has done so by 2.86 eV. But they don't all reach it at once until 3.63 eV.", "Up to 9 eV, the mean ε₂, smoothed by 0.1 eV, has peaks of 0.34 at 2.5 eV, 7.2 at 4.5 eV and 6.6 at 7.7 eV.", "The mean index rises by 0.0748 from 656 to 486 nm, for an Abbe number of 17.8, which doesn't count, since the crystal absorbs at or near those wavelengths.", "Sunlight (AM1.5G) offers 9.7 mA/cm² above the band gap of 2.25 eV, of which a film 500 nm thick on a mirror, with no reflection at its front, absorbs 6.2. With only the radiative loss of a perfect absorber with that gap, a film's efficiency would be 11.1%. That is as uncertain as the absorption near the edge.", "The shift exceeds the gap that it corrects, so the strength of the absorption near the edge is uncertain. Where that absorption is strong, the index is uncertain too, even at long wavelengths. In a magnet one shift for all transitions is crude, and those within an ion's own shell, which colour many such crystals, are missing. With Pa, spin–orbit coupling could lower the edge by anything from almost nothing to about 1.2 eV, and no value from this spectrum is corrected for that. If p, d or f levels of Pa and Te form a band edge, spin–orbit coupling mixes them, which can brighten a weak or forbidden transition, though not one that parity forbids, and can shrink the spread between polarisations. r²SCAN+rVV10 misplaces the f levels of Pa, so the transitions from or to them are unreliable.", "The remaining notes are on the crystal's structure and ground state.", "The ground state's moments on protactinium are the spins alone, without the orbital moments that spin–orbit coupling brings. The real moments on protactinium, and their order, may be quite different, or they may vanish."]}, "run_times": {"this_property": ["HSE06 single point with band energies, 2 runs (20 atoms, 12 k-points, bands at 6 k-points, spin-polarised): 17 to 22 min each on 32 vCPUs (Intel Xeon).", "PBEsol+U single point, 2 runs (20 atoms, 4 k-points, spin-polarised): 56 s to 7.7 min each on 4 vCPUs (Intel Xeon).", "PBEsol+U search for the lowest filling of the orbitals (20 atoms, 4 k-points, spin-polarised, light settings): 17 min on 4 vCPUs (Intel Xeon).", "r²SCAN+rVV10 single point with independent-particle optics, 2 runs (20 atoms, 64 k-points, spin-polarised): 15 min (1 k-point for the optics, 83 empty bands) and 86 min (173 empty bands, k·p interpolation between the k-points) on 16 vCPUs (Intel Xeon).", "Together these used 49 vCPU-hours."]}}